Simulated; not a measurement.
{"material": "NiSi on InP(110)", "family": "semiconductors under one contact", "design": {"semiconductor": "InP", "face": "(110)", "contact": "NiSi"}, "name": "NiSi on InP(110)", "semiconductor": "InP", "semiconductor_face": "(110)", "contact": "NiSi", "contact_structure": "MnP type", "contact_space_group": "Pnma", "spin": "none, so any magnetic order is left out", "terminating_element": null, "segregated_element": null, "method": "Periodic cells of alternating semiconductor and contact, each with two interfaces and its own orientation of the contact, which takes the strain. The learned potential PET-MAD chose each cell's endings and arrangement. Our DFT code then relaxed all but the semiconductor's middle in r²SCAN (PAW, 480 eV). A barrier joins r²SCAN's Fermi level to the bulk's HSE06 band edges through the electrostatic potential in that middle, with spin–orbit coupling in the valence edge. It and the interface energy are means of the cell's two interfaces. The interface energy is against the bulk semiconductor and the strained contact, whose strain energy is the learned potential's, at the chemical potentials given, which are in the middle of any range that is left free, and against the pure element for any added atoms. That with no reservoir has each cell at the potentials that favour it least, of those that the two crystals allow. A relaxation has settled once its forces are under 0.12 eV/Å and the next step promises under 0.03 eV, or once they are under 0.35 eV/Å and two steps have gained under 0.03 eV.", "check_against_measurements": {"summary": "The calculated electron barriers were compared with 84 published values, for cleanly laid metals and a few silicides on 16 semiconductors, and their difference between two semiconductors under one contact was 0.42 eV off (root mean square), or 0.38 eV without two partly finished cases. Diamond, SiC, GaN and ZnO were then set aside, as their barriers had been 0.6 to 1.2 eV off in separate checks of changing the contact, and on the other eleven it was 0.30 eV off, against 0.58 eV for predicting none, with barriers that were 0.16 eV too low on average, and nearly 0.4 eV on ZnS, ZnTe and CdTe. The difference between two contacts on one III–V crystal was worse than predicting none, and so was that between two nitrides or other such compounds on Si or Ge. On Ge, counting a later comparison, six of the seven contacts that were calculated under 0.35 eV measure 0.49 to 0.60. The ordered alloys, InAs, GaSb, AlSb, AlP, BP, BAs, BeTe, CdSe, the polar faces of CdS, compound contacts on any of these but Si and Ge, hole barriers, interface energies and the effect of changing the face are unchecked.", "properties": {"electron barrier": {"bar": "missed, with an error in a change of 0.42 eV, against a bar of 0.40 and 1.50 for predicting no change, once two partly finished cases are counted", "least_change_taken_as_resolved": "0.45 eV"}}, "failed": {"a barrier's change between two contacts on one III–V crystal": "an error in a change of 0.22 eV, against a bar of 0.40 and 0.17 for predicting no change", "a barrier's change between two nitrides or other such compounds on Si or Ge": "an error in a change of 0.36 eV, against a bar of 0.40 and 0.26 for predicting no change"}}, "notes": ["every interface is clean and at 0 K; the search lets the outer 3 to 4 Å of each crystal mix, which for a reactive metal can take up most or all of the contact, as that may be only 11 Å thick", "the search is short and can miss the lowest arrangement, and the barriers have no image lowering or band bending", "the k-mesh is shifted to leave out the zone's centre, so states at a band's very edge aren't sampled; a negative barrier means that the Fermi level lies in the band, and its size is rough", "VASP supplied the band edges' small steps from the k-mesh to the true extrema, and the spin–orbit shift"], "caution": "Some of these results are doubtful; see the notes after them.", "electron_barrier_eV": 0.24, "hole_barrier_eV": 1.1, "hse06_band_gap_eV": 1.34, "interface_energy_J_per_m2": 0.96, "interface_energy_with_no_reservoir_J_per_m2": 1.4, "values_are": "means over the cells", "cells_without_a_result": 0, "barrier_standard_error_eV": 0.08, "barrier_standard_error_is": "from these cells' scatter", "chemical_potentials_against_the_elements_eV": {"In": -0.38, "P": -0.38, "Ni": -0.48, "Si": -0.48}, "cells": [{"contact_face": "(100)", "contact_strains_percent": [6.0, -6.5], "area_angstrom2": 73.9, "formula": "In39Ni48P41Si40", "electron_barrier_eV": 0.07, "hole_barrier_eV": 1.27, "interface_energy_J_per_m2": 0.96, "k_mesh": [4, 2, 1], "largest_force_eV_per_angstrom": 0.05, "relaxation_settled": true, "thickest_mixed_layer_angstrom": 0.0, "contact_atoms": 88, "contact_atoms_over_3.6_angstrom_from_the_semiconductors": 58, "structure_from_the_learned_potential": {"lattice_angstrom": [[0.0, 5.904, 0.0], [-12.523, 0.0, 0.0], [-3.529, 2.934, 41.384]], "species": ["Ni", "Ni", "Ni", "Ni", "Ni", "Ni", "Ni", "Ni", "Si", "Si", "Si", "Si", "Si", "Si", "Si", "Si", "Ni", "Ni", "Ni", "Ni", "Ni", "Ni", "Ni", "Ni", "P", "P", "In", "In", "In", "P", "P", "In", "P", "P", "In", "In", "P", "P", "In", "In", "P", "P", "In", "In", "In", "In", "P", "P", "P", "In", "In", "In", "P", "P", "P", "In", "In", "In", "P", "P", "P", "In", "In", "In", "P", "P", "P", "In", "In", "In", "P", "P", "P", "In", "In", "In", "P", "P", "P", "P", "In", "In", "In", "P", "P", "In", "P", "P", "In", "In", "P", "P", "In", "In", "P", "P", "In", "In", "P", "P", "In", "In", "P", "P", "Ni", "Ni", "Ni", "Ni", "Ni", "Ni", "Ni", "Ni", "Si", "Si", "Si", "Si", "Si", "Si", "Si", "Si", "Ni", "Ni", "Ni", "Ni", "Ni", "Ni", "Ni", "Ni", "Si", "Si", "Si", "Si", "Si", "Si", "Si", "Si", "Ni", "Ni", "Ni", "Ni", "Ni", "Ni", "Ni", "Ni", "Si", "Si", "Si", "Si", "Si", "Si", "Si", "Si", "Ni", "Ni", "Ni", "Ni", "Ni", "Ni", "Ni", "Ni", "Si", "Si", "Si", "Si", "Si", "Si", "Si", "Si"], "cartesian_positions_angstrom": [[-4.7, 5.716, -15.87], [-7.959, 5.722, -15.94], [-6.308, 3.432, -15.868], [-1.694, 5.68, -15.612], [-10.986, 5.684, -15.687], [-3.214, 3.432, -15.606], [-9.459, 3.434, -15.714], [-0.08, 3.406, -15.551], [-6.343, 1.217, -15.116], [-3.264, 1.221, -14.732], [-9.415, 1.24, -14.854], [-0.054, 1.141, -14.676], [-7.736, 4.273, -14.194], [-4.964, 4.285, -14.116], [-1.764, 4.103, -13.831], [-10.891, 4.105, -13.918], [-5.034, 0.523, -13.417], [-7.712, 0.514, -13.49], [-6.365, 2.675, -13.367], [-1.718, 0.468, -13.116], [-10.853, 0.481, -13.161], [-3.648, 2.775, -13.078], [-9.042, 2.748, -13.157], [-0.054, 2.738, -13.052], [-10.779, 2.269, -11.87], [-1.856, 2.264, -11.866], [-9.02, 5.132, -11.726], [-3.597, 5.218, -11.693], [-0.002, 5.166, -11.649], [-5.132, 1.838, -11.668], [-7.595, 1.778, -11.713], [-6.23, 2.953, -9.438], [-8.382, 4.382, -9.38], [-4.114, 4.432, -9.341], [-10.458, 2.877, -9.359], [-2.055, 2.916, -9.357], [0.016, 4.404, -9.254], [-6.264, 1.478, -7.348], [-4.175, 5.922, -7.287], [-8.339, 5.889, -7.316], [-10.424, 1.437, -7.288], [-2.085, 1.458, -7.294], [-0.001, 0.024, -7.249], [-10.436, 2.952, -5.218], [-6.262, 2.952, -5.218], [-2.087, 2.952, -5.218], [0.0, 4.428, -5.218], [-8.349, 4.428, -5.218], [-4.174, 4.428, -5.218], [-8.349, 0.0, -3.131], [-4.174, 0.0, -3.131], [0.0, 0.0, -3.131], [-10.436, 1.476, -3.131], [-6.262, 1.476, -3.131], [-2.087, 1.476, -3.131], [-6.262, 2.952, -1.044], [-2.087, 2.952, -1.044], [-10.436, 2.952, -1.044], [-8.349, 4.428, -1.044], [-4.174, 4.428, -1.044], [0.0, 4.428, -1.044], [-4.174, 0.0, 1.044], [0.0, 0.0, 1.044], [-8.349, 0.0, 1.044], [-6.262, 1.476, 1.044], [-2.087, 1.476, 1.044], [-10.436, 1.476, 1.044], [-2.087, 2.952, 3.131], [-10.436, 2.952, 3.131], [-6.262, 2.952, 3.131], [-4.174, 4.428, 3.131], [0.0, 4.428, 3.131], [-8.349, 4.428, 3.131], [0.0, 0.0, 5.218], [-8.349, 0.0, 5.218], [-4.174, 0.0, 5.218], [-2.087, 1.476, 5.218], [-10.436, 1.476, 5.218], [-6.262, 1.476, 5.218], [-8.362, 4.4, 7.277], [-10.469, 2.959, 7.289], [-6.256, 2.967, 7.282], [-2.092, 2.935, 7.316], [-4.166, 4.428, 7.316], [-0.024, 4.433, 7.327], [-8.364, 5.916, 9.306], [-10.457, 1.436, 9.358], [-6.283, 1.461, 9.358], [-4.197, 5.927, 9.38], [-0.021, 5.895, 9.422], [-2.1, 1.471, 9.444], [-8.377, 4.395, 11.321], [-10.423, 2.863, 11.436], [-6.316, 2.899, 11.434], [-12.501, 4.364, 11.465], [-4.257, 4.422, 11.422], [-2.142, 2.95, 11.526], [-8.371, 5.156, 13.718], [-3.234, 1.819, 13.743], [-0.772, 1.761, 13.792], [-11.867, 5.12, 13.806], [-4.779, 5.208, 13.772], [-10.112, 2.258, 13.948], [-6.512, 2.253, 13.943], [-8.314, 2.725, 15.13], [-4.715, 2.757, 15.153], [-11.851, 2.735, 15.235], [-6.654, 0.457, 15.19], [-10.031, 0.473, 15.237], [-2.004, 2.662, 15.443], [-3.328, 0.509, 15.493], [-0.658, 0.502, 15.567], [-6.601, 4.092, 15.902], [-9.998, 4.096, 15.994], [-3.404, 4.272, 16.189], [-0.631, 4.262, 16.268], [-8.314, 1.125, 16.755], [-11.478, 1.222, 16.93], [-5.105, 1.204, 16.806], [-2.028, 1.201, 17.195], [-8.287, 3.392, 17.627], [-11.432, 3.419, 17.788], [-5.155, 3.417, 17.679], [-6.674, 5.664, 17.689], [-9.907, 5.67, 17.764], [-2.061, 3.417, 17.943], [-3.672, 5.7, 17.946], [-0.413, 5.706, 18.018], [-6.736, 1.998, 18.639], [-9.81, 2.019, 18.731], [-0.435, 2.062, 18.923], [-3.697, 2.04, 18.844], [-5.246, 4.922, 19.428], [-8.254, 4.94, 19.327], [-11.355, 4.957, 19.522], [-2.081, 4.989, 19.555], [-5.268, 2.735, 20.383], [-8.206, 2.737, 20.345], [-11.349, 2.753, 20.422], [-2.11, 2.757, 20.457], [-6.748, 0.476, 20.381], [-9.742, 0.458, 20.418], [-0.472, 0.432, 20.515], [-3.709, 0.454, 20.48], [-6.719, 4.193, 21.363], [-9.761, 4.137, 21.37], [-0.499, 4.107, 21.408], [-3.697, 4.148, 21.397], [-5.179, 1.239, 22.099], [-8.202, 1.194, 22.064], [-11.4, 1.154, 22.053], [-2.137, 1.184, 22.091], [-5.147, 3.425, 23.08], [-8.188, 3.404, 22.98], [-11.426, 3.383, 22.945], [-2.157, 3.408, 23.041], [-6.631, 5.684, 23.079], [-9.79, 5.707, 23.003], [-0.551, 5.704, 23.039], [-3.69, 5.687, 23.116], [-6.653, 1.968, 24.033], [-9.819, 2.035, 23.906], [-0.545, 2.004, 23.939], [-3.643, 1.985, 24.135], [-5.16, 4.947, 24.822], [-8.203, 4.99, 24.618], [-11.463, 5.012, 24.538], [-2.087, 4.968, 24.731]]}, "structure_relaxed_in_r2scan": {"lattice_angstrom": [[0.0, 5.904, 0.0], [-12.523, 0.0, 0.0], [-3.521, 2.922, 41.395]], "species": ["Ni", "Ni", "Ni", "Ni", "Ni", "Ni", "Ni", "Ni", "Si", "Si", "Si", "Si", "Si", "Si", "Si", "Si", "Ni", "Ni", "Ni", "Ni", "Ni", "Ni", "Ni", "Ni", "P", "P", "In", "In", "In", "P", "P", "In", "P", "P", "In", "In", "P", "P", "In", "In", "P", "P", "In", "In", "In", "In", "P", "P", "P", "In", "In", "In", "P", "P", "P", "In", "In", "In", "P", "P", "P", "In", "In", "In", "P", "P", "P", "In", "In", "In", "P", "P", "P", "In", "In", "In", "P", "P", "P", "P", "In", "In", "In", "P", "P", "In", "P", "P", "In", "In", "P", "P", "In", "In", "P", "P", "In", "In", "P", "P", "In", "In", "P", "P", "Ni", "Ni", "Ni", "Ni", "Ni", "Ni", "Ni", "Ni", "Si", "Si", "Si", "Si", "Si", "Si", "Si", "Si", "Ni", "Ni", "Ni", "Ni", "Ni", "Ni", "Ni", "Ni", "Si", "Si", "Si", "Si", "Si", "Si", "Si", "Si", "Ni", "Ni", "Ni", "Ni", "Ni", "Ni", "Ni", "Ni", "Si", "Si", "Si", "Si", "Si", "Si", "Si", "Si", "Ni", "Ni", "Ni", "Ni", "Ni", "Ni", "Ni", "Ni", "Si", "Si", "Si", "Si", "Si", "Si", "Si", "Si"], "cartesian_positions_angstrom": [[-4.735, 5.705, -15.844], [-7.918, 5.724, -15.933], [-6.294, 3.45, -15.872], [-1.674, 5.689, -15.601], [-11.029, 5.703, -15.688], [-3.24, 3.452, -15.606], [-9.461, 3.444, -15.73], [-0.091, 3.408, -15.558], [-6.337, 1.242, -15.092], [-3.285, 1.22, -14.73], [-9.41, 1.234, -14.87], [-0.07, 1.168, -14.657], [-7.747, 4.276, -14.169], [-4.962, 4.282, -14.057], [-1.772, 4.115, -13.822], [-10.906, 4.111, -13.917], [-5.035, 0.539, -13.395], [-7.737, 0.531, -13.498], [-6.383, 2.678, -13.356], [-1.76, 0.492, -13.13], [-10.84, 0.477, -13.198], [-3.576, 2.768, -13.087], [-9.121, 2.751, -13.193], [-0.062, 2.775, -13.046], [-10.795, 2.211, -11.866], [-1.839, 2.235, -11.831], [-9.022, 5.134, -11.747], [-3.596, 5.219, -11.699], [-0.016, 5.189, -11.691], [-5.134, 1.872, -11.658], [-7.633, 1.797, -11.724], [-6.205, 2.946, -9.444], [-8.382, 4.357, -9.406], [-4.092, 4.429, -9.34], [-10.467, 2.865, -9.361], [-2.034, 2.914, -9.335], [0.026, 4.422, -9.276], [-6.264, 1.48, -7.339], [-4.17, 5.926, -7.296], [-8.339, 5.88, -7.344], [-10.422, 1.436, -7.278], [-2.076, 1.455, -7.274], [0.007, 0.02, -7.262], [-10.436, 2.952, -5.218], [-6.262, 2.952, -5.218], [-2.087, 2.952, -5.218], [0.0, 4.428, -5.218], [-8.349, 4.428, -5.218], [-4.174, 4.428, -5.218], [-8.349, 0.0, -3.131], [-4.174, 0.0, -3.131], [0.0, 0.0, -3.131], [-10.436, 1.476, -3.131], [-6.262, 1.476, -3.131], [-2.087, 1.476, -3.131], [-6.262, 2.952, -1.044], [-2.087, 2.952, -1.044], [-10.436, 2.952, -1.044], [-8.349, 4.428, -1.044], [-4.174, 4.428, -1.044], [0.0, 4.428, -1.044], [-4.174, 0.0, 1.044], [0.0, 0.0, 1.044], [-8.349, 0.0, 1.044], [-6.262, 1.476, 1.044], [-2.087, 1.476, 1.044], [-10.436, 1.476, 1.044], [-2.087, 2.952, 3.131], [-10.436, 2.952, 3.131], [-6.262, 2.952, 3.131], [-4.174, 4.428, 3.131], [0.0, 4.428, 3.131], [-8.349, 4.428, 3.131], [0.0, 0.0, 5.218], [-8.349, 0.0, 5.218], [-4.174, 0.0, 5.218], [-2.087, 1.476, 5.218], [-10.436, 1.476, 5.218], [-6.262, 1.476, 5.218], [-8.366, 4.397, 7.268], [-10.473, 2.955, 7.301], [-6.258, 2.967, 7.288], [-2.09, 2.936, 7.324], [-4.167, 4.429, 7.308], [-0.025, 4.438, 7.326], [-8.366, 5.9, 9.312], [-10.456, 1.424, 9.352], [-6.292, 1.447, 9.336], [-4.198, 5.922, 9.386], [-0.019, 5.88, 9.451], [-2.099, 1.466, 9.438], [-8.387, 4.414, 11.344], [-10.41, 2.849, 11.437], [-6.337, 2.893, 11.408], [-12.5, 4.337, 11.49], [-4.28, 4.413, 11.42], [-2.162, 2.941, 11.534], [-8.349, 5.17, 13.762], [-3.236, 1.853, 13.734], [-0.729, 1.776, 13.799], [-11.863, 5.114, 13.826], [-4.774, 5.2, 13.776], [-10.094, 2.191, 13.941], [-6.53, 2.211, 13.902], [-8.304, 2.755, 15.12], [-4.796, 2.745, 15.161], [-11.768, 2.729, 15.268], [-6.609, 0.471, 15.205], [-10.046, 0.455, 15.272], [-1.982, 2.655, 15.43], [-3.33, 0.516, 15.467], [-0.63, 0.508, 15.572], [-6.595, 4.094, 15.896], [-9.982, 4.089, 15.99], [-3.404, 4.259, 16.127], [-0.619, 4.253, 16.242], [-8.297, 1.146, 16.731], [-11.479, 1.21, 16.943], [-5.081, 1.196, 16.802], [-2.031, 1.217, 17.165], [-8.276, 3.384, 17.632], [-11.43, 3.419, 17.802], [-5.125, 3.428, 17.678], [-6.692, 5.665, 17.675], [-9.862, 5.679, 17.76], [-2.074, 3.424, 17.944], [-3.633, 5.68, 17.916], [-0.448, 5.7, 18.006], [-6.717, 2.009, 18.65], [-9.793, 2.033, 18.743], [-0.443, 2.085, 18.927], [-3.696, 2.043, 18.843], [-5.232, 4.935, 19.398], [-8.236, 4.954, 19.326], [-11.353, 4.972, 19.505], [-2.087, 4.998, 19.569], [-5.266, 2.735, 20.394], [-8.192, 2.742, 20.355], [-11.338, 2.751, 20.427], [-2.116, 2.753, 20.467], [-6.716, 0.483, 20.4], [-9.738, 0.458, 20.418], [-0.467, 0.437, 20.5], [-3.722, 0.461, 20.483], [-6.709, 4.198, 21.357], [-9.758, 4.125, 21.375], [-0.488, 4.093, 21.412], [-3.7, 4.144, 21.407], [-5.18, 1.246, 22.11], [-8.189, 1.191, 22.06], [-11.402, 1.14, 22.054], [-2.131, 1.173, 22.092], [-5.173, 3.433, 23.066], [-8.167, 3.411, 22.983], [-11.422, 3.386, 22.966], [-2.151, 3.408, 23.049], [-6.623, 5.685, 23.074], [-9.774, 5.703, 23.0], [-0.552, 5.701, 23.039], [-3.696, 5.692, 23.112], [-6.656, 1.98, 24.069], [-9.801, 2.043, 23.897], [-0.536, 2.018, 23.962], [-3.652, 1.998, 24.141], [-5.17, 4.956, 24.817], [-8.193, 4.992, 24.624], [-11.446, 5.033, 24.54], [-2.095, 4.981, 24.724]]}}, {"contact_face": "(100)", "contact_strains_percent": [6.0, -0.2], "area_angstrom2": 98.6, "formula": "In52Ni61P52Si50", "electron_barrier_eV": 0.22, "hole_barrier_eV": 1.12, "interface_energy_J_per_m2": 0.95, "k_mesh": [4, 2, 1], "largest_force_eV_per_angstrom": 0.054, "relaxation_settled": true, "thickest_mixed_layer_angstrom": 0.0, "contact_atoms": 111, "contact_atoms_over_3.6_angstrom_from_the_semiconductors": 70, "structure_from_the_learned_potential": {"lattice_angstrom": [[0.0, 5.904, 0.0], [-16.698, 0.0, 0.0], [-5.552, -2.7, 40.752]], "species": ["Ni", "Ni", "Ni", "Ni", "Ni", "Ni", "Ni", "Ni", "Ni", "Ni", "Si", "Si", "Si", "Si", "Si", "Si", "Si", "Si", "Si", "Si", "Ni", "Ni", "Ni", "Ni", "Ni", "Ni", "Ni", "Ni", "Ni", "Ni", "P", "P", "P", "In", "In", "In", "In", "P", "In", "P", "P", "In", "In", "In", "P", "P", "P", "In", "In", "P", "P", "P", "In", "In", "In", "P", "P", "In", "In", "P", "P", "In", "In", "In", "In", "In", "P", "P", "P", "P", "In", "In", "In", "In", "P", "P", "P", "P", "In", "In", "In", "In", "P", "P", "P", "P", "In", "In", "In", "In", "P", "P", "P", "P", "In", "In", "In", "In", "P", "P", "P", "P", "In", "In", "In", "In", "P", "P", "P", "P", "In", "P", "In", "P", "P", "In", "In", "P", "In", "P", "In", "P", "In", "P", "P", "In", "P", "In", "In", "In", "In", "P", "P", "P", "Ni", "Ni", "Ni", "Ni", "Ni", "Ni", "Ni", "Ni", "Ni", "Ni", "Ni", "Si", "Si", "Si", "Si", "Si", "Si", "Si", "Si", "Si", "Si", "Ni", "Ni", "Ni", "Ni", "Ni", "Ni", "Ni", "Ni", "Ni", "Ni", "Si", "Si", "Si", "Si", "Si", "Si", "Si", "Si", "Si", "Si", "Ni", "Ni", "Ni", "Ni", "Ni", "Ni", "Ni", "Ni", "Ni", "Ni", "Si", "Si", "Si", "Si", "Si", "Si", "Si", "Si", "Si", "Si", "Ni", "Ni", "Ni", "Ni", "Ni", "Ni", "Ni", "Ni", "Ni", "Ni", "Si", "Si", "Si", "Si", "Si", "Si", "Si", "Si", "Si", "Si"], "cartesian_positions_angstrom": [[-1.637, 2.826, -17.819], [-15.047, 2.832, -17.818], [0.003, 0.544, -17.781], [-11.759, 2.82, -17.607], [-4.902, 2.811, -17.602], [-8.328, 2.808, -17.54], [-13.413, 0.513, -17.642], [-3.258, 0.51, -17.643], [-6.613, 0.466, -17.472], [-10.04, 0.47, -17.475], [0.008, 4.244, -17.05], [-3.169, 4.176, -16.775], [-13.502, 4.175, -16.78], [-10.079, 4.112, -16.635], [-6.58, 4.109, -16.631], [-1.502, 1.297, -16.1], [-15.171, 1.298, -16.107], [-11.863, 1.188, -15.912], [-4.8, 1.183, -15.902], [-8.33, 1.159, -15.845], [-1.36, 3.547, -15.383], [-15.314, 3.548, -15.387], [0.014, 5.706, -15.338], [-11.955, 3.492, -15.166], [-8.331, 3.468, -15.116], [-4.707, 3.489, -15.158], [-13.647, 5.753, -15.198], [-3.016, 5.749, -15.192], [-10.142, 5.743, -15.027], [-6.526, 5.741, -15.024], [-8.334, 5.237, -13.852], [-4.679, 5.24, -13.874], [-11.989, 5.24, -13.878], [-2.822, 2.261, -13.782], [-13.849, 2.263, -13.791], [-10.181, 2.298, -13.738], [-6.49, 2.298, -13.733], [0.016, 4.175, -13.779], [0.013, 5.826, -11.758], [-2.126, 1.377, -11.507], [-14.543, 1.381, -11.514], [-4.274, 5.88, -11.398], [-12.399, 5.882, -11.401], [-8.336, 5.933, -11.363], [-6.29, 1.54, -11.322], [-10.38, 1.54, -11.326], [0.009, 4.453, -9.527], [-2.038, 2.925, -9.456], [-14.643, 2.926, -9.459], [-4.142, 4.385, -9.364], [-12.537, 4.386, -9.366], [-8.34, 4.45, -9.318], [-6.262, 3.005, -9.278], [-10.42, 3.005, -9.28], [0.005, 5.864, -7.349], [-14.634, 1.486, -7.338], [-2.052, 1.484, -7.336], [-4.127, 5.91, -7.292], [-12.563, 5.909, -7.292], [-6.235, 1.456, -7.274], [-10.453, 1.456, -7.276], [-8.345, 0.038, -7.251], [-10.436, 2.952, -5.218], [-6.262, 2.952, -5.218], [-2.087, 2.952, -5.218], [-14.611, 2.952, -5.218], [-12.524, 4.428, -5.218], [-8.349, 4.428, -5.218], [-4.174, 4.428, -5.218], [0.0, 4.428, -5.218], [-8.349, 0.0, -3.131], [-4.174, 0.0, -3.131], [0.0, 0.0, -3.131], [-12.524, 0.0, -3.131], [-10.436, 1.476, -3.131], [-6.262, 1.476, -3.131], [-2.087, 1.476, -3.131], [-14.611, 1.476, -3.131], [-6.262, 2.952, -1.044], [-2.087, 2.952, -1.044], [-14.611, 2.952, -1.044], [-10.436, 2.952, -1.044], [-8.349, 4.428, -1.044], [-4.174, 4.428, -1.044], [0.0, 4.428, -1.044], [-12.524, 4.428, -1.044], [-4.174, 0.0, 1.044], [0.0, 0.0, 1.044], [-12.524, 0.0, 1.044], [-8.349, 0.0, 1.044], [-6.262, 1.476, 1.044], [-2.087, 1.476, 1.044], [-14.611, 1.476, 1.044], [-10.436, 1.476, 1.044], [-2.087, 2.952, 3.131], [-14.611, 2.952, 3.131], [-10.436, 2.952, 3.131], [-6.262, 2.952, 3.131], [-4.174, 4.428, 3.131], [0.0, 4.428, 3.131], [-12.524, 4.428, 3.131], [-8.349, 4.428, 3.131], [0.0, 0.0, 5.218], [-12.524, 0.0, 5.218], [-8.349, 0.0, 5.218], [-4.174, 0.0, 5.218], [-2.087, 1.476, 5.218], [-14.611, 1.476, 5.218], [-10.436, 1.476, 5.218], [-6.262, 1.476, 5.218], [-10.446, 3.031, 7.216], [-0.023, 4.379, 7.274], [-14.633, 2.96, 7.274], [-8.328, 4.41, 7.296], [-12.548, 4.436, 7.3], [-6.222, 2.937, 7.318], [-2.127, 2.914, 7.338], [-4.175, 4.446, 7.375], [-8.439, 0.045, 9.302], [-10.455, 1.614, 9.283], [-12.486, 0.075, 9.305], [-14.629, 1.461, 9.324], [-16.67, 5.792, 9.377], [-2.081, 1.341, 9.382], [-6.272, 1.41, 9.38], [-4.187, 5.76, 9.619], [-0.127, 4.468, 11.589], [-6.964, 2.348, 11.631], [-14.148, 2.404, 11.622], [-1.545, 2.212, 11.696], [-10.534, 2.496, 11.69], [-4.083, 4.237, 11.777], [-8.734, 5.423, 11.809], [-12.375, 5.457, 11.822], [-2.116, 4.509, 12.861], [-10.552, 0.051, 12.993], [-4.185, 0.067, 13.103], [-0.198, 0.125, 13.105], [-12.382, 3.701, 13.087], [-8.694, 3.689, 13.105], [-14.036, 0.098, 13.113], [-7.114, 0.064, 13.143], [-5.658, 3.818, 13.246], [-15.51, 3.826, 13.238], [-3.571, 2.507, 13.447], [-12.283, 1.426, 13.858], [-8.852, 1.416, 13.901], [-2.152, 0.84, 13.945], [-5.63, 1.555, 13.978], [-15.507, 1.6, 13.986], [-10.574, 4.352, 14.589], [-3.815, 4.454, 14.697], [-0.507, 4.433, 14.705], [-13.895, 4.429, 14.74], [-7.227, 4.405, 14.787], [-10.599, 0.716, 15.47], [-3.866, 0.779, 15.555], [-0.455, 0.769, 15.573], [-2.152, 3.093, 15.569], [-13.874, 0.76, 15.58], [-7.236, 0.742, 15.572], [-12.221, 3.036, 15.567], [-8.947, 3.044, 15.576], [-5.502, 3.108, 15.667], [-15.55, 3.095, 15.679], [-12.229, 5.287, 16.489], [-15.518, 5.331, 16.569], [-2.146, 5.34, 16.519], [-5.526, 5.361, 16.548], [-8.951, 5.313, 16.486], [-10.605, 2.321, 17.132], [-13.865, 2.355, 17.196], [-0.503, 2.379, 17.184], [-3.815, 2.392, 17.182], [-7.251, 2.396, 17.139], [-10.619, 0.116, 18.049], [-13.854, 0.126, 18.119], [-0.475, 0.148, 18.086], [-3.811, 0.164, 18.028], [-7.269, 0.159, 18.018], [-12.225, 3.701, 18.143], [-15.513, 3.7, 18.178], [-2.142, 3.713, 18.129], [-5.538, 3.682, 18.102], [-8.969, 3.686, 18.093], [-12.234, 1.488, 19.077], [-15.507, 1.479, 19.084], [-2.132, 1.481, 19.023], [-5.548, 1.447, 18.968], [-8.956, 1.466, 18.989], [-10.609, 4.439, 19.702], [-13.87, 4.43, 19.76], [-0.461, 4.442, 19.708], [-3.834, 4.411, 19.612], [-7.266, 4.4, 19.584], [-10.588, 0.753, 20.61], [-13.872, 0.746, 20.682], [-0.473, 0.757, 20.618], [-3.837, 0.739, 20.481], [-7.259, 0.733, 20.469], [-12.223, 3.078, 20.724], [-15.53, 3.085, 20.725], [-2.131, 3.109, 20.615], [-5.551, 3.112, 20.53], [-8.952, 3.089, 20.595], [-12.206, 5.303, 21.664], [-15.551, 5.31, 21.662], [-2.177, 5.324, 21.493], [-5.549, 5.34, 21.366], [-8.902, 5.308, 21.484], [-10.522, 2.36, 22.253], [-13.878, 2.362, 22.331], [-0.544, 2.371, 22.251], [-3.855, 2.416, 22.022], [-7.237, 2.405, 22.019]]}, "structure_relaxed_in_r2scan": {"lattice_angstrom": [[0.0, 5.904, 0.0], [-16.698, 0.0, 0.0], [-5.55, -2.722, 40.773]], "species": ["Ni", "Ni", "Ni", "Ni", "Ni", "Ni", "Ni", "Ni", "Ni", "Ni", "Si", "Si", "Si", "Si", "Si", "Si", "Si", "Si", "Si", "Si", "Ni", "Ni", "Ni", "Ni", "Ni", "Ni", "Ni", "Ni", "Ni", "Ni", "P", "P", "P", "In", "In", "In", "In", "P", "In", "P", "P", "In", "In", "In", "P", "P", "P", "In", "In", "P", "P", "P", "In", "In", "In", "P", "P", "In", "In", "P", "P", "In", "In", "In", "In", "In", "P", "P", "P", "P", "In", "In", "In", "In", "P", "P", "P", "P", "In", "In", "In", "In", "P", "P", "P", "P", "In", "In", "In", "In", "P", "P", "P", "P", "In", "In", "In", "In", "P", "P", "P", "P", "In", "In", "In", "In", "P", "P", "P", "P", "In", "P", "In", "P", "P", "In", "In", "P", "In", "P", "In", "P", "In", "P", "P", "In", "P", "In", "In", "In", "In", "P", "P", "P", "Ni", "Ni", "Ni", "Ni", "Ni", "Ni", "Ni", "Ni", "Ni", "Ni", "Ni", "Si", "Si", "Si", "Si", "Si", "Si", "Si", "Si", "Si", "Si", "Ni", "Ni", "Ni", "Ni", "Ni", "Ni", "Ni", "Ni", "Ni", "Ni", "Si", "Si", "Si", "Si", "Si", "Si", "Si", "Si", "Si", "Si", "Ni", "Ni", "Ni", "Ni", "Ni", "Ni", "Ni", "Ni", "Ni", "Ni", "Si", "Si", "Si", "Si", "Si", "Si", "Si", "Si", "Si", "Si", "Ni", "Ni", "Ni", "Ni", "Ni", "Ni", "Ni", "Ni", "Ni", "Ni", "Si", "Si", "Si", "Si", "Si", "Si", "Si", "Si", "Si", "Si"], "cartesian_positions_angstrom": [[-1.615, 2.841, -17.811], [-15.065, 2.847, -17.807], [0.001, 0.579, -17.784], [-11.745, 2.835, -17.609], [-4.92, 2.829, -17.611], [-8.332, 2.814, -17.543], [-13.423, 0.536, -17.646], [-3.247, 0.531, -17.651], [-6.629, 0.477, -17.487], [-10.029, 0.485, -17.487], [0.009, 4.274, -17.03], [-3.166, 4.18, -16.782], [-13.506, 4.181, -16.782], [-10.076, 4.131, -16.644], [-6.589, 4.126, -16.641], [-1.516, 1.312, -16.076], [-15.157, 1.31, -16.08], [-11.858, 1.209, -15.895], [-4.809, 1.201, -15.89], [-8.336, 1.167, -15.807], [-1.371, 3.559, -15.387], [-15.306, 3.56, -15.387], [0.008, 5.728, -15.339], [-11.951, 3.5, -15.19], [-8.333, 3.467, -15.138], [-4.714, 3.494, -15.19], [-13.609, 5.77, -15.222], [-3.058, 5.766, -15.22], [-10.148, 5.756, -15.044], [-6.528, 5.753, -15.045], [-8.338, 5.208, -13.857], [-4.682, 5.208, -13.865], [-11.994, 5.208, -13.858], [-2.844, 2.266, -13.793], [-13.825, 2.269, -13.798], [-10.188, 2.325, -13.742], [-6.483, 2.324, -13.742], [0.014, 4.201, -13.79], [0.013, 5.837, -11.761], [-2.147, 1.371, -11.513], [-14.528, 1.374, -11.515], [-4.282, 5.861, -11.392], [-12.394, 5.862, -11.389], [-8.339, 5.91, -11.367], [-6.298, 1.522, -11.336], [-10.378, 1.524, -11.335], [0.008, 4.451, -9.525], [-2.043, 2.921, -9.466], [-14.639, 2.92, -9.468], [-4.152, 4.374, -9.354], [-12.531, 4.374, -9.353], [-8.341, 4.436, -9.313], [-6.268, 2.985, -9.29], [-10.415, 2.986, -9.29], [0.005, 5.863, -7.36], [-14.636, 1.487, -7.332], [-2.054, 1.487, -7.331], [-4.129, 5.908, -7.304], [-12.56, 5.908, -7.303], [-6.238, 1.454, -7.268], [-10.452, 1.454, -7.268], [-8.345, 0.032, -7.265], [-10.436, 2.952, -5.218], [-6.262, 2.952, -5.218], [-2.087, 2.952, -5.218], [-14.611, 2.952, -5.218], [-12.524, 4.428, -5.218], [-8.349, 4.428, -5.218], [-4.174, 4.428, -5.218], [0.0, 4.428, -5.218], [-8.349, 0.0, -3.131], [-4.174, 0.0, -3.131], [0.0, 0.0, -3.131], [-12.524, 0.0, -3.131], [-10.436, 1.476, -3.131], [-6.262, 1.476, -3.131], [-2.087, 1.476, -3.131], [-14.611, 1.476, -3.131], [-6.262, 2.952, -1.044], [-2.087, 2.952, -1.044], [-14.611, 2.952, -1.044], [-10.436, 2.952, -1.044], [-8.349, 4.428, -1.044], [-4.174, 4.428, -1.044], [0.0, 4.428, -1.044], [-12.524, 4.428, -1.044], [-4.174, 0.0, 1.044], [0.0, 0.0, 1.044], [-12.524, 0.0, 1.044], [-8.349, 0.0, 1.044], [-6.262, 1.476, 1.044], [-2.087, 1.476, 1.044], [-14.611, 1.476, 1.044], [-10.436, 1.476, 1.044], [-2.087, 2.952, 3.131], [-14.611, 2.952, 3.131], [-10.436, 2.952, 3.131], [-6.262, 2.952, 3.131], [-4.174, 4.428, 3.131], [0.0, 4.428, 3.131], [-12.524, 4.428, 3.131], [-8.349, 4.428, 3.131], [0.0, 0.0, 5.218], [-12.524, 0.0, 5.218], [-8.349, 0.0, 5.218], [-4.174, 0.0, 5.218], [-2.087, 1.476, 5.218], [-14.611, 1.476, 5.218], [-10.436, 1.476, 5.218], [-6.262, 1.476, 5.218], [-10.438, 3.021, 7.227], [-0.016, 4.378, 7.269], [-14.625, 2.95, 7.291], [-8.324, 4.404, 7.282], [-12.543, 4.425, 7.284], [-6.218, 2.931, 7.332], [-2.126, 2.918, 7.35], [-4.174, 4.454, 7.375], [-8.434, 0.035, 9.287], [-10.451, 1.606, 9.292], [-12.477, 0.065, 9.283], [-14.608, 1.466, 9.354], [-16.669, 5.809, 9.364], [-2.072, 1.358, 9.396], [-6.282, 1.417, 9.4], [-4.18, 5.78, 9.631], [-0.147, 4.511, 11.584], [-6.985, 2.369, 11.648], [-14.114, 2.43, 11.653], [-1.494, 2.179, 11.737], [-10.516, 2.517, 11.69], [-4.076, 4.249, 11.778], [-8.732, 5.393, 11.792], [-12.366, 5.406, 11.792], [-2.111, 4.447, 12.91], [-10.551, 0.047, 12.998], [-4.189, 0.069, 13.095], [-0.216, 0.123, 13.12], [-12.347, 3.701, 13.113], [-8.7, 3.692, 13.123], [-13.996, 0.09, 13.121], [-7.122, 0.062, 13.142], [-5.636, 3.828, 13.25], [-15.572, 3.809, 13.234], [-3.572, 2.495, 13.473], [-12.273, 1.424, 13.822], [-8.852, 1.411, 13.87], [-2.167, 0.828, 13.949], [-5.631, 1.552, 13.978], [-15.506, 1.581, 13.97], [-10.563, 4.373, 14.6], [-3.813, 4.461, 14.682], [-0.521, 4.44, 14.721], [-13.897, 4.408, 14.716], [-7.23, 4.4, 14.784], [-10.606, 0.722, 15.474], [-3.882, 0.789, 15.558], [-0.466, 0.77, 15.573], [-2.164, 3.109, 15.589], [-13.852, 0.754, 15.57], [-7.249, 0.75, 15.57], [-12.19, 3.032, 15.56], [-8.974, 3.037, 15.569], [-5.499, 3.113, 15.658], [-15.553, 3.088, 15.653], [-12.227, 5.299, 16.494], [-15.518, 5.34, 16.53], [-2.166, 5.37, 16.52], [-5.529, 5.374, 16.525], [-8.942, 5.333, 16.49], [-10.606, 2.326, 17.158], [-13.868, 2.35, 17.183], [-0.496, 2.387, 17.184], [-3.821, 2.406, 17.187], [-7.25, 2.405, 17.141], [-10.613, 0.111, 18.051], [-13.874, 0.116, 18.115], [-0.456, 0.146, 18.082], [-3.826, 0.161, 18.044], [-7.262, 0.146, 18.031], [-12.252, 3.709, 18.13], [-15.494, 3.714, 18.15], [-2.133, 3.731, 18.118], [-5.543, 3.703, 18.09], [-8.966, 3.698, 18.086], [-12.239, 1.475, 19.08], [-15.51, 1.476, 19.088], [-2.132, 1.474, 19.016], [-5.549, 1.438, 18.979], [-8.951, 1.458, 18.998], [-10.619, 4.431, 19.699], [-13.876, 4.424, 19.765], [-0.454, 4.442, 19.703], [-3.818, 4.403, 19.623], [-7.272, 4.386, 19.604], [-10.597, 0.758, 20.636], [-13.871, 0.752, 20.702], [-0.471, 0.77, 20.64], [-3.822, 0.754, 20.509], [-7.268, 0.743, 20.499], [-12.23, 3.073, 20.736], [-15.534, 3.081, 20.732], [-2.105, 3.095, 20.629], [-5.539, 3.107, 20.532], [-8.972, 3.08, 20.615], [-12.206, 5.303, 21.669], [-15.555, 5.315, 21.666], [-2.174, 5.331, 21.509], [-5.543, 5.349, 21.36], [-8.901, 5.315, 21.498], [-10.524, 2.369, 22.277], [-13.885, 2.372, 22.342], [-0.542, 2.381, 22.278], [-3.855, 2.433, 22.04], [-7.228, 2.421, 22.034]]}}, {"contact_face": "(110)", "contact_strains_percent": [6.0, 2.6], "area_angstrom2": 73.9, "formula": "In36Ni45P36Si40", "electron_barrier_eV": 0.21, "hole_barrier_eV": 1.12, "interface_energy_J_per_m2": 0.88, "k_mesh": [4, 2, 1], "largest_force_eV_per_angstrom": 0.069, "relaxation_settled": true, "thickest_mixed_layer_angstrom": 0.0, "contact_atoms": 85, "contact_atoms_over_3.6_angstrom_from_the_semiconductors": 53, "structure_from_the_learned_potential": {"lattice_angstrom": [[0.0, 5.904, 0.0], [-12.523, 0.0, 0.0], [5.65, -0.394, 38.87]], "species": ["Si", "Si", "Ni", "Ni", "Ni", "Ni", "Si", "Si", "Si", "Si", "Ni", "Ni", "Ni", "Ni", "Si", "Si", "Si", "Si", "Ni", "Ni", "Ni", "Ni", "Ni", "P", "P", "In", "In", "P", "In", "In", "In", "P", "P", "P", "In", "P", "P", "In", "In", "In", "P", "In", "In", "In", "P", "P", "P", "In", "In", "In", "P", "P", "P", "In", "In", "In", "P", "P", "P", "In", "In", "In", "P", "P", "P", "In", "In", "In", "P", "P", "P", "In", "In", "In", "P", "P", "P", "P", "In", "In", "In", "P", "P", "In", "P", "P", "In", "P", "In", "P", "In", "P", "In", "In", "P", "Ni", "Ni", "Ni", "Si", "Si", "Si", "Si", "Ni", "Ni", "Ni", "Ni", "Ni", "Si", "Si", "Si", "Si", "Ni", "Ni", "Ni", "Ni", "Si", "Si", "Si", "Si", "Ni", "Ni", "Ni", "Ni", "Si", "Si", "Si", "Si", "Ni", "Ni", "Ni", "Ni", "Si", "Si", "Si", "Si", "Ni", "Ni", "Ni", "Ni", "Si", "Si", "Si", "Si", "Ni", "Ni", "Ni", "Ni", "Si", "Si", "Si", "Si", "Ni", "Ni", "Ni", "Ni", "Si", "Si"], "cartesian_positions_angstrom": [[-3.624, 3.738, -15.963], [-9.866, 3.62, -16.029], [-10.711, 5.892, -15.571], [-4.439, 0.091, -15.449], [-1.35, 2.966, -15.499], [-7.587, 3.011, -15.433], [-8.504, 0.769, -15.04], [-2.178, 0.784, -15.039], [-12.235, 1.487, -14.781], [-5.895, 1.632, -14.503], [-6.774, 5.334, -14.289], [-0.507, 5.185, -14.35], [-3.669, 2.341, -14.18], [-10.056, 2.265, -14.108], [-10.897, 4.384, -13.822], [-4.391, 4.592, -13.647], [-8.378, 3.88, -13.394], [-2.015, 3.762, -13.363], [-7.742, 1.686, -13.073], [-9.513, 5.906, -13.084], [-12.367, 2.896, -13.01], [-6.07, 3.367, -12.939], [-2.581, 0.036, -12.929], [-10.729, 1.618, -11.961], [-1.884, 1.963, -11.957], [-0.052, 5.665, -11.745], [-7.66, 5.559, -11.376], [-6.167, 1.814, -11.381], [-4.44, 5.819, -11.241], [-10.446, 2.896, -9.673], [-2.071, 2.953, -9.536], [0.014, 4.455, -9.477], [-8.367, 4.384, -9.277], [-4.171, 4.382, -9.205], [-6.286, 2.946, -9.137], [-10.459, 1.551, -7.418], [-2.038, 1.518, -7.382], [-12.498, 5.9, -7.338], [-8.43, 0.03, -7.261], [-4.095, 0.042, -7.23], [-6.262, 1.374, -7.194], [-10.436, 2.952, -5.218], [-6.262, 2.952, -5.218], [-2.087, 2.952, -5.218], [0.0, 4.428, -5.218], [-8.349, 4.428, -5.218], [-4.174, 4.428, -5.218], [-8.349, 0.0, -3.131], [-4.174, 0.0, -3.131], [0.0, 0.0, -3.131], [-10.436, 1.476, -3.131], [-6.262, 1.476, -3.131], [-2.087, 1.476, -3.131], [-6.262, 2.952, -1.044], [-2.087, 2.952, -1.044], [-10.436, 2.952, -1.044], [-8.349, 4.428, -1.044], [-4.174, 4.428, -1.044], [0.0, 4.428, -1.044], [-4.174, 0.0, 1.044], [0.0, 0.0, 1.044], [-8.349, 0.0, 1.044], [-6.262, 1.476, 1.044], [-2.087, 1.476, 1.044], [-10.436, 1.476, 1.044], [-2.087, 2.952, 3.131], [-10.436, 2.952, 3.131], [-6.262, 2.952, 3.131], [-4.174, 4.428, 3.131], [0.0, 4.428, 3.131], [-8.349, 4.428, 3.131], [0.0, 0.0, 5.218], [-8.349, 0.0, 5.218], [-4.174, 0.0, 5.218], [-2.087, 1.476, 5.218], [-10.436, 1.476, 5.218], [-6.262, 1.476, 5.218], [-4.156, 4.388, 7.251], [-6.289, 2.986, 7.269], [-2.046, 2.956, 7.295], [-10.458, 2.921, 7.329], [0.008, 4.446, 7.331], [-8.38, 4.422, 7.341], [-4.099, 0.065, 9.22], [-6.266, 1.396, 9.264], [-10.465, 1.413, 9.413], [-0.071, 5.884, 9.462], [-2.078, 1.57, 9.441], [-8.376, 5.828, 9.483], [-4.19, 4.55, 11.315], [-6.127, 2.518, 11.483], [-0.104, 4.42, 11.578], [-10.641, 2.751, 11.586], [-2.199, 2.804, 11.745], [-8.378, 4.614, 11.846], [-6.141, 4.902, 12.416], [-8.381, 2.599, 12.936], [-11.416, 5.616, 12.953], [-4.21, 0.06, 13.095], [-9.246, 0.451, 13.177], [-0.378, 1.191, 13.497], [-6.822, 1.012, 13.611], [-2.502, 1.35, 13.873], [-4.814, 2.029, 14.085], [-1.221, 4.887, 13.988], [-10.822, 1.905, 14.115], [-7.726, 4.856, 14.219], [-5.479, 4.168, 14.506], [-11.662, 4.05, 14.535], [-2.924, 3.416, 14.745], [-9.222, 3.324, 14.955], [-10.032, 5.538, 15.298], [-3.721, 5.529, 15.314], [-6.964, 2.567, 15.402], [-0.676, 2.603, 15.373], [-1.459, 0.353, 15.792], [-7.792, 0.367, 15.948], [-5.256, 1.162, 16.179], [-11.515, 1.175, 16.217], [-6.074, 4.856, 16.671], [-12.342, 4.855, 16.671], [-2.987, 1.904, 16.602], [-9.258, 1.908, 16.76], [-3.783, 4.105, 17.117], [-10.082, 4.171, 17.214], [-7.556, 3.318, 17.555], [-1.291, 3.284, 17.528], [-8.364, 5.542, 18.1], [-2.115, 5.525, 17.952], [-5.263, 2.587, 18.001], [-11.539, 2.584, 18.072], [-6.084, 0.378, 18.488], [-12.377, 0.355, 18.53], [-3.556, 1.187, 18.8], [-9.861, 1.179, 18.92], [-4.4, 4.86, 19.275], [-10.681, 4.868, 19.391], [-1.303, 1.914, 19.402], [-7.561, 1.902, 19.392], [-2.145, 4.145, 19.839], [-8.408, 4.099, 19.877], [-5.866, 3.323, 20.149], [-12.156, 3.323, 20.242], [-6.714, 5.528, 20.626], [-0.46, 5.547, 20.703], [-3.613, 2.568, 20.66], [-9.892, 2.591, 20.748], [-4.418, 0.333, 21.137], [-10.721, 0.376, 21.234], [-1.92, 1.21, 21.582], [-8.196, 1.158, 21.535], [-2.738, 4.853, 22.042], [-9.012, 4.853, 22.022], [-12.188, 1.933, 22.108], [-5.928, 1.863, 21.935], [-0.462, 4.161, 22.558], [-6.733, 4.079, 22.44]]}, "structure_relaxed_in_r2scan": {"lattice_angstrom": [[0.0, 5.904, 0.0], [-12.523, 0.0, 0.0], [5.688, -0.384, 38.887]], "species": ["Si", "Si", "Ni", "Ni", "Ni", "Ni", "Si", "Si", "Si", "Si", "Ni", "Ni", "Ni", "Ni", "Si", "Si", "Si", "Si", "Ni", "Ni", "Ni", "Ni", "Ni", "P", "P", "In", "In", "P", "In", "In", "In", "P", "P", "P", "In", "P", "P", "In", "In", "In", "P", "In", "In", "In", "P", "P", "P", "In", "In", "In", "P", "P", "P", "In", "In", "In", "P", "P", "P", "In", "In", "In", "P", "P", "P", "In", "In", "In", "P", "P", "P", "In", "In", "In", "P", "P", "P", "P", "In", "In", "In", "P", "P", "In", "P", "P", "In", "P", "In", "P", "In", "P", "In", "In", "P", "Ni", "Ni", "Ni", "Si", "Si", "Si", "Si", "Ni", "Ni", "Ni", "Ni", "Ni", "Si", "Si", "Si", "Si", "Ni", "Ni", "Ni", "Ni", "Si", "Si", "Si", "Si", "Ni", "Ni", "Ni", "Ni", "Si", "Si", "Si", "Si", "Ni", "Ni", "Ni", "Ni", "Si", "Si", "Si", "Si", "Ni", "Ni", "Ni", "Ni", "Si", "Si", "Si", "Si", "Ni", "Ni", "Ni", "Ni", "Si", "Si", "Si", "Si", "Ni", "Ni", "Ni", "Ni", "Si", "Si"], "cartesian_positions_angstrom": [[-3.65, 3.723, -15.989], [-9.899, 3.614, -16.064], [-10.732, 5.88, -15.588], [-4.459, 0.084, -15.43], [-1.365, 2.954, -15.502], [-7.627, 2.992, -15.447], [-8.508, 0.75, -15.057], [-2.182, 0.754, -15.068], [-12.237, 1.475, -14.776], [-5.899, 1.65, -14.503], [-6.788, 5.347, -14.274], [-0.505, 5.184, -14.331], [-3.657, 2.36, -14.204], [-10.036, 2.262, -14.148], [-10.882, 4.381, -13.818], [-4.41, 4.58, -13.645], [-8.352, 3.877, -13.395], [-2.002, 3.75, -13.35], [-7.741, 1.699, -13.068], [-9.47, 5.893, -13.109], [-12.348, 2.884, -13.022], [-6.071, 3.365, -12.913], [-2.607, 0.028, -12.966], [-10.665, 1.608, -11.99], [-1.896, 1.96, -11.932], [-0.034, 5.672, -11.779], [-7.643, 5.556, -11.372], [-6.179, 1.811, -11.351], [-4.438, 5.828, -11.252], [-10.44, 2.893, -9.691], [-2.078, 2.971, -9.537], [0.017, 4.46, -9.499], [-8.373, 4.389, -9.274], [-4.186, 4.395, -9.206], [-6.295, 2.962, -9.116], [-10.466, 1.552, -7.414], [-2.034, 1.525, -7.374], [-12.497, 5.892, -7.35], [-8.432, 0.036, -7.262], [-4.09, 0.048, -7.233], [-6.26, 1.375, -7.185], [-10.436, 2.952, -5.218], [-6.262, 2.952, -5.218], [-2.087, 2.952, -5.218], [0.0, 4.428, -5.218], [-8.349, 4.428, -5.218], [-4.174, 4.428, -5.218], [-8.349, 0.0, -3.131], [-4.174, 0.0, -3.131], [0.0, 0.0, -3.131], [-10.436, 1.476, -3.131], [-6.262, 1.476, -3.131], [-2.087, 1.476, -3.131], [-6.262, 2.952, -1.044], [-2.087, 2.952, -1.044], [-10.436, 2.952, -1.044], [-8.349, 4.428, -1.044], [-4.174, 4.428, -1.044], [0.0, 4.428, -1.044], [-4.174, 0.0, 1.044], [0.0, 0.0, 1.044], [-8.349, 0.0, 1.044], [-6.262, 1.476, 1.044], [-2.087, 1.476, 1.044], [-10.436, 1.476, 1.044], [-2.087, 2.952, 3.131], [-10.436, 2.952, 3.131], [-6.262, 2.952, 3.131], [-4.174, 4.428, 3.131], [0.0, 4.428, 3.131], [-8.349, 4.428, 3.131], [0.0, 0.0, 5.218], [-8.349, 0.0, 5.218], [-4.174, 0.0, 5.218], [-2.087, 1.476, 5.218], [-10.436, 1.476, 5.218], [-6.262, 1.476, 5.218], [-4.16, 4.394, 7.248], [-6.287, 2.981, 7.28], [-2.049, 2.96, 7.299], [-10.446, 2.924, 7.335], [0.012, 4.444, 7.323], [-8.374, 4.429, 7.341], [-4.106, 0.076, 9.215], [-6.265, 1.417, 9.291], [-10.45, 1.418, 9.412], [-0.06, 5.894, 9.446], [-2.074, 1.575, 9.437], [-8.36, 5.825, 9.502], [-4.166, 4.56, 11.312], [-6.107, 2.576, 11.52], [-0.086, 4.441, 11.573], [-10.679, 2.715, 11.608], [-2.17, 2.811, 11.755], [-8.309, 4.571, 11.846], [-6.098, 4.992, 12.419], [-8.419, 2.548, 12.913], [-11.451, 5.6, 13.008], [-4.146, 0.081, 13.071], [-9.271, 0.393, 13.164], [-0.385, 1.205, 13.48], [-6.841, 1.019, 13.607], [-2.499, 1.367, 13.868], [-4.823, 2.007, 14.12], [-1.232, 4.894, 14.058], [-10.821, 1.888, 14.123], [-7.719, 4.834, 14.211], [-5.456, 4.161, 14.483], [-11.664, 4.023, 14.551], [-2.945, 3.416, 14.751], [-9.21, 3.297, 14.941], [-10.048, 5.518, 15.302], [-3.73, 5.546, 15.314], [-6.957, 2.559, 15.411], [-0.684, 2.589, 15.379], [-1.469, 0.372, 15.81], [-7.808, 0.343, 15.949], [-5.249, 1.156, 16.183], [-11.525, 1.185, 16.229], [-6.061, 4.848, 16.676], [-12.346, 4.862, 16.669], [-2.974, 1.921, 16.605], [-9.262, 1.901, 16.761], [-3.762, 4.116, 17.115], [-10.094, 4.174, 17.222], [-7.556, 3.303, 17.551], [-1.268, 3.272, 17.54], [-8.359, 5.53, 18.102], [-2.094, 5.524, 17.987], [-5.274, 2.588, 17.988], [-11.515, 2.574, 18.111], [-6.103, 0.384, 18.483], [-12.366, 0.337, 18.539], [-3.553, 1.192, 18.786], [-9.848, 1.166, 18.922], [-4.427, 4.865, 19.242], [-10.665, 4.867, 19.419], [-1.298, 1.919, 19.427], [-7.564, 1.904, 19.411], [-2.165, 4.136, 19.834], [-8.407, 4.086, 19.872], [-5.87, 3.321, 20.146], [-12.164, 3.33, 20.257], [-6.727, 5.518, 20.616], [-0.49, 5.537, 20.686], [-3.634, 2.562, 20.636], [-9.919, 2.584, 20.728], [-4.44, 0.319, 21.125], [-10.758, 0.377, 21.253], [-1.945, 1.207, 21.587], [-8.209, 1.172, 21.532], [-2.751, 4.852, 22.007], [-9.042, 4.859, 21.972], [-12.217, 1.943, 22.102], [-5.936, 1.871, 21.93], [-0.478, 4.192, 22.578], [-6.746, 4.105, 22.456]]}}, {"contact_face": "(001)", "contact_strains_percent": [1.8, -5.6], "area_angstrom2": 49.3, "formula": "In29Ni31P28Si24", "electron_barrier_eV": 0.46, "hole_barrier_eV": 0.88, "interface_energy_J_per_m2": 1.04, "rough_electron_barriers_at_the_semiconductors_upper_and_lower_faces_from_the_field_in_its_middle_eV": [0.31, 0.6], "k_mesh": [4, 4, 1], "largest_force_eV_per_angstrom": 0.099, "relaxation_settled": true, "thickest_mixed_layer_angstrom": 0.6, "contact_atoms": 55, "contact_atoms_over_3.6_angstrom_from_the_semiconductors": 28, "structure_from_the_learned_potential": {"lattice_angstrom": [[0.0, 5.904, 0.0], [-8.349, 0.0, 0.0], [-2.057, 2.784, 42.24]], "species": ["Ni", "Ni", "Ni", "Si", "Si", "Si", "Si", "Si", "Si", "Ni", "Ni", "Ni", "Ni", "Ni", "Ni", "P", "P", "Ni", "In", "In", "In", "In", "P", "P", "P", "In", "P", "In", "In", "P", "In", "P", "In", "In", "P", "P", "In", "In", "P", "P", "In", "In", "P", "P", "In", "In", "P", "P", "In", "In", "P", "P", "In", "In", "P", "P", "P", "In", "In", "P", "In", "P", "P", "In", "P", "In", "P", "In", "In", "In", "In", "P", "P", "Ni", "Ni", "Ni", "Ni", "Ni", "Ni", "Si", "Si", "Si", "Si", "Si", "Si", "Ni", "Ni", "Ni", "Ni", "Ni", "Ni", "Si", "Si", "Si", "Si", "Si", "Si", "Ni", "Ni", "Ni", "Ni", "Ni", "Ni", "Si", "Si", "Si", "Si", "Si", "Si", "Ni", "Ni", "Ni"], "cartesian_positions_angstrom": [[-4.612, 5.683, -17.864], [-7.332, 3.826, -17.862], [-1.839, 1.739, -17.843], [-4.041, 1.987, -17.266], [-6.882, 0.079, -17.176], [-1.157, 3.828, -17.024], [-6.43, 2.491, -16.346], [-3.673, 4.386, -16.206], [-0.867, 0.894, -15.923], [-3.141, 0.666, -15.703], [-6.012, 4.64, -15.58], [0.019, 3.012, -15.188], [-4.57, 2.557, -15.109], [-1.68, 4.778, -15.025], [-7.119, 0.839, -14.992], [-4.97, 0.49, -14.466], [-8.06, 4.949, -14.017], [-4.026, 4.612, -13.896], [-2.275, 2.587, -13.731], [-6.14, 3.182, -13.16], [-4.155, 5.776, -11.614], [-8.292, 5.917, -11.548], [-2.07, 1.402, -11.484], [-6.212, 1.472, -11.295], [0.006, 4.428, -9.439], [-2.085, 2.946, -9.44], [-4.164, 4.433, -9.409], [-6.252, 2.973, -9.272], [-0.018, 5.892, -7.323], [-2.077, 1.494, -7.324], [-4.146, 5.9, -7.315], [-6.259, 1.439, -7.256], [-2.087, 2.952, -5.218], [-6.262, 2.952, -5.218], [-4.174, 4.428, -5.218], [0.0, 4.428, -5.218], [0.0, 0.0, -3.131], [-4.174, 0.0, -3.131], [-2.087, 1.476, -3.131], [-6.262, 1.476, -3.131], [-6.262, 2.952, -1.044], [-2.087, 2.952, -1.044], [0.0, 4.428, -1.044], [-4.174, 4.428, -1.044], [-4.174, 0.0, 1.044], [0.0, 0.0, 1.044], [-6.262, 1.476, 1.044], [-2.087, 1.476, 1.044], [-2.087, 2.952, 3.131], [-6.262, 2.952, 3.131], [-4.174, 4.428, 3.131], [0.0, 4.428, 3.131], [0.0, 0.0, 5.218], [-4.174, 0.0, 5.218], [-2.087, 1.476, 5.218], [-6.262, 1.476, 5.218], [-4.178, 4.402, 7.278], [-2.072, 2.951, 7.283], [-6.285, 2.951, 7.312], [-0.002, 4.446, 7.343], [-4.206, 0.027, 9.304], [-2.087, 1.458, 9.354], [-6.273, 1.488, 9.437], [-8.33, 5.904, 9.459], [-4.252, 4.422, 11.337], [-2.112, 3.06, 11.345], [-8.286, 4.389, 11.563], [-6.253, 2.808, 11.641], [-1.743, 1.425, 13.531], [-4.4, 5.69, 13.526], [-8.286, 5.023, 14.06], [-6.073, 1.835, 14.142], [-2.996, 3.435, 14.689], [-8.003, 1.551, 15.222], [-5.14, 3.555, 15.241], [-2.357, 5.475, 15.266], [-6.242, 5.778, 15.479], [-3.799, 1.569, 15.782], [-1.086, 3.453, 15.876], [-7.152, 3.49, 16.284], [-1.542, 1.302, 16.5], [-4.279, 5.271, 16.507], [-7.418, 0.744, 17.291], [-4.753, 2.844, 17.395], [-1.918, 4.801, 17.453], [-5.225, 0.681, 18.061], [-8.08, 4.53, 18.091], [-2.478, 2.596, 18.112], [-6.692, 2.58, 18.605], [-3.868, 4.572, 18.688], [-1.022, 0.648, 18.683], [-0.56, 2.821, 19.354], [-6.122, 4.783, 19.264], [-3.297, 0.852, 19.342], [-0.167, 5.23, 20.29], [-5.76, 1.326, 20.248], [-2.956, 3.278, 20.315], [-2.409, 5.472, 20.971], [-8.004, 1.512, 20.934], [-5.199, 3.506, 20.914], [-1.023, 3.512, 21.567], [-6.577, 5.464, 21.5], [-3.834, 1.517, 21.541], [-7.127, 3.261, 22.159], [-4.341, 5.236, 22.2], [-1.598, 1.344, 22.22], [-1.958, 4.787, 23.211], [-7.453, 0.844, 23.122], [-4.745, 2.822, 23.137], [-8.051, 4.569, 23.741], [-5.178, 0.651, 23.834], [-2.533, 2.573, 23.9]]}, "structure_relaxed_in_r2scan": {"lattice_angstrom": [[0.0, 5.904, 0.0], [-8.349, 0.0, 0.0], [-2.057, 2.825, 42.198]], "species": ["Ni", "Ni", "Ni", "Si", "Si", "Si", "Si", "Si", "Si", "Ni", "Ni", "Ni", "Ni", "Ni", "Ni", "P", "P", "Ni", "In", "In", "In", "In", "P", "P", "P", "In", "P", "In", "In", "P", "In", "P", "In", "In", "P", "P", "In", "In", "P", "P", "In", "In", "P", "P", "In", "In", "P", "P", "In", "In", "P", "P", "In", "In", "P", "P", "P", "In", "In", "P", "In", "P", "P", "In", "P", "In", "P", "In", "In", "In", "In", "P", "P", "Ni", "Ni", "Ni", "Ni", "Ni", "Ni", "Si", "Si", "Si", "Si", "Si", "Si", "Ni", "Ni", "Ni", "Ni", "Ni", "Ni", "Si", "Si", "Si", "Si", "Si", "Si", "Ni", "Ni", "Ni", "Ni", "Ni", "Ni", "Si", "Si", "Si", "Si", "Si", "Si", "Ni", "Ni", "Ni"], "cartesian_positions_angstrom": [[-4.602, 5.644, -17.854], [-7.297, 3.816, -17.852], [-1.838, 1.677, -17.812], [-4.043, 1.966, -17.283], [-6.912, 0.091, -17.212], [-1.122, 3.765, -16.997], [-6.409, 2.472, -16.366], [-3.643, 4.347, -16.217], [-0.898, 0.988, -15.815], [-3.147, 0.641, -15.713], [-5.982, 4.644, -15.668], [0.087, 3.055, -15.149], [-4.572, 2.546, -15.116], [-1.682, 4.778, -15.011], [-7.112, 0.836, -15.007], [-4.979, 0.469, -14.483], [-8.097, 4.992, -13.999], [-4.038, 4.599, -13.918], [-2.273, 2.572, -13.734], [-6.153, 3.187, -13.186], [-4.17, 5.797, -11.632], [-8.301, 5.936, -11.525], [-2.081, 1.417, -11.482], [-6.227, 1.497, -11.303], [0.002, 4.43, -9.43], [-2.093, 2.958, -9.439], [-4.174, 4.44, -9.422], [-6.256, 2.974, -9.271], [-0.018, 5.9, -7.327], [-2.081, 1.498, -7.324], [-4.149, 5.906, -7.324], [-6.26, 1.443, -7.251], [-2.087, 2.952, -5.218], [-6.262, 2.952, -5.218], [-4.174, 4.428, -5.218], [0.0, 4.428, -5.218], [0.0, 0.0, -3.131], [-4.174, 0.0, -3.131], [-2.087, 1.476, -3.131], [-6.262, 1.476, -3.131], [-6.262, 2.952, -1.044], [-2.087, 2.952, -1.044], [0.0, 4.428, -1.044], [-4.174, 4.428, -1.044], [-4.174, 0.0, 1.044], [0.0, 0.0, 1.044], [-6.262, 1.476, 1.044], [-2.087, 1.476, 1.044], [-2.087, 2.952, 3.131], [-6.262, 2.952, 3.131], [-4.174, 4.428, 3.131], [0.0, 4.428, 3.131], [0.0, 0.0, 5.218], [-4.174, 0.0, 5.218], [-2.087, 1.476, 5.218], [-6.262, 1.476, 5.218], [-4.176, 4.403, 7.277], [-2.07, 2.95, 7.292], [-6.282, 2.954, 7.32], [-0.003, 4.447, 7.344], [-4.205, 0.01, 9.321], [-2.089, 1.451, 9.36], [-6.268, 1.482, 9.429], [-8.326, 5.9, 9.471], [-4.257, 4.407, 11.358], [-2.094, 3.055, 11.344], [-8.284, 4.402, 11.585], [-6.261, 2.8, 11.636], [-1.759, 1.445, 13.572], [-4.345, 5.687, 13.545], [-8.242, 5.016, 14.106], [-6.142, 1.885, 14.155], [-3.005, 3.452, 14.761], [-8.046, 1.548, 15.233], [-5.153, 3.564, 15.256], [-2.323, 5.492, 15.299], [-6.156, 5.896, 15.426], [-3.809, 1.566, 15.84], [-1.088, 3.454, 15.93], [-7.16, 3.495, 16.293], [-1.531, 1.283, 16.55], [-4.266, 5.258, 16.512], [-7.387, 0.695, 17.284], [-4.775, 2.869, 17.413], [-1.918, 4.804, 17.505], [-5.184, 0.696, 18.066], [-8.076, 4.518, 18.113], [-2.493, 2.578, 18.124], [-6.694, 2.551, 18.639], [-3.876, 4.549, 18.737], [-1.006, 0.647, 18.739], [-0.578, 2.838, 19.352], [-6.132, 4.808, 19.24], [-3.289, 0.849, 19.352], [-0.155, 5.189, 20.304], [-5.742, 1.307, 20.259], [-2.949, 3.251, 20.346], [-2.408, 5.467, 20.956], [-8.013, 1.497, 20.883], [-5.202, 3.506, 20.865], [-1.031, 3.512, 21.595], [-6.578, 5.461, 21.499], [-3.839, 1.502, 21.569], [-7.122, 3.233, 22.107], [-4.331, 5.198, 22.18], [-1.572, 1.32, 22.185], [-1.957, 4.794, 23.233], [-7.432, 0.868, 23.09], [-4.766, 2.847, 23.106], [-8.035, 4.576, 23.653], [-5.132, 0.665, 23.778], [-2.553, 2.53, 23.807]]}}], "notes_on_the_results": {"notes": ["at electron barriers under 0.09 eV the Fermi level is inside r²SCAN's own conduction band, whose electrons may hold the barrier up", "the search could add or remove atoms at the chemical potentials given, as if from a reservoir, and the interface energy includes what that gained; had the two crystals been their only source, with pure elements left over, the same cells would give 1.40 J/m², or less if those elements reacted in turn"]}, "run_times": ["structure search with the learned potential PET-MAD, 7 runs (112 to 215 atoms): 607 to 1,171 s each on 16 vCPUs (AMD EPYC, Intel Xeon).", "r²SCAN relaxation in our DFT code, 4 runs (112 to 215 atoms): 88 to 344 s each on 16 vCPUs (AMD EPYC).", "r²SCAN single point in our DFT code (168 atoms): 1,041 s on 16 vCPUs (AMD EPYC).", "r²SCAN single point in our DFT code (215 atoms): 150 s on 60 vCPUs (AMD EPYC).", "r²SCAN single point in our DFT code, 2 runs (112 to 157 atoms): 134 to 180 s each on 16 vCPUs (AMD EPYC)."]}